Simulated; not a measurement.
{"formula": "MgB2", "space_group": "P6/mmm", "property": "core-level shift in X-ray photoemission", "of": {"line": "Mg 2p", "reference": "magnesium, in space group 194"}, "method": {"name": "r²SCAN without spin–orbit coupling, with a core electron lifted to the Fermi level on one atom in a supercell of 81 atoms, and the valence electrons relaxed (ΔSCF). Our own script subtracts the reference crystal's result", "program": "VASP 6.6.1", "known_error": "In our tests on 43 lines of metals it missed the measured shifts by 0.3 eV on average, and Pd's and Pt's in intermetallics were about 0.6 too high."}, "notes": ["A positive shift is a higher binding energy than the reference's. The initial-state part is from the level's depth in the ground state, and the screening part is positive where the hole is screened less well than in the reference. Satellites, vibrations and surfaces are left out.", "The level's depth is from the crystal's own cell, and the screening part from two runs of the supercell with the same settings, with the hole and without. There the hole's atom is a species of its own, and the others may have softer PAW files.", "The reference was calculated at its measured structure."], "values": {"binding_energy_from_the_fermi_level_eV": 49.32, "binding_energy_shift_eV": -0.18, "initial_state_part_eV": -0.89, "screening_part_eV": 0.71, "counted_from": "the Fermi level", "reference_counted_from": "the Fermi level"}, "structure": {"cell": {"a": 3.068, "c": 3.514}, "sites": [["Mg", "1a", 0, 0, 0], ["B", "2d", "1/3", "2/3", 0.5]], "relaxed_in": "r²SCAN", "starting_structure": "a measured one from the Crystallography Open Database"}, "ground_state": {"method": "r²SCAN", "program": "our DFT code", "energy_above_hull_meV_per_atom": 0, "magnetic_order": "none"}, "run_times": {"this_property": ["VASP, r²SCAN ground state with its core levels, 2 runs: 17 s (3 atoms, 9,196 k-points) and 19 s (2 atoms, 5,733 k-points) on 16 vCPUs (AMD EPYC).", "VASP, r²SCAN ΔSCF core-level binding energy from a ground state and a core-hole run, 2 runs (48 k-points): 2.1 min (36 atoms) and 2.3 min (81 atoms) on 16 vCPUs.", "Together these used 80 vCPU-minutes.", "Its runs, timed or not, include those on its reference."]}}